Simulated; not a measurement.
{"formula": "Ga7AlAs8", "space_group": "F-43m", "property": "a dopant's or impurity's charge states, levels and formation energy", "of": {"defect": "Ta on Ga's site", "site": ["Ga", "4a", 0, 0, 0]}, "series": ["Guests on Ga's site in Ga7AlAs8 (F-43m)", "Ta on Ga's site in different crystals"], "results": {"r²SCAN": {"method": {"name": "r²SCAN supercell at one k-point, searched from several starting structures in PBEsol, corrected for its size, and set against HSE06's band edges, with the energies of the states that are stable or nearly so from a larger supercell of 128 atoms at four k-points", "program": "VASP 6.6.1 for the supercells and the alignment of the band edges, and our DFT code for the host's permittivities, gap in HSE06 and competing phases, with our own scripts for the search, the relaxations and the size correction", "known_error": "As it's run here, against 33 measured levels of 4d and 5d metals on a site (21 in Si or Ge), this method was 0.18 eV off on average, or 14% of the gap (35% at worst), and mostly too high, where guessing mid-gap is 26% off. Any that it didn't find in the gap (5) count as at its edge. That passed our mark. The tests of the method as it's run here weren't blind: the calculation, and our rules for which values count, were refined after results on those cases had been seen, though nothing was fitted to them. Formation energies were checked only for 8 interstitial 3d metals in Si, and were 0.43 eV (16%) from measured ones on average, and mostly too low.", "formation_energies": "They are VASP's, all lowered by 0.01 eV, which is our DFT code's difference from it on single points at a charge of 0, each with its own elements. That is because VASP's PAW files here are lighter."}, "values": {"host_band_gap_in_HSE06_eV": 1.48, "stable_charges": [2, 1, 0], "transition_levels": [{"charges": "+2/+1", "above_valence_band_eV": 0.24, "below_conduction_band_eV": 1.25}, {"charges": "+1/0", "above_valence_band_eV": 0.6, "below_conduction_band_eV": 0.88}], "formation_energy_with_fermi_level_at_valence_band_top_eV": {"+2": 1.79, "+1": 2.03, "0": 2.63, "-2": 6.59}, "formation_energy_with_fermi_level_in_mid_gap_eV": 2.63, "growth_for_these_energies": {"favours_the_defect": "most", "chemical_potentials_from_elements_at_0_K_eV": {"Ta": -0.51, "Ga": -0.14}, "in_equilibrium_with": ["solid GaAs from the Materials Project", "solid TaAs from the Materials Project"]}, "unpaired_electrons": {"+2": 0, "+1": 1, "0": 2}, "capture_of_a_carrier": {"check_of_the_relaxation_energy": {"method": "r²SCAN in VASP, on its own structures, corrected for each cell's size", "in_the_first_supercell_at_one_k_point_eV": 0.09, "in_128_atoms_with_four_k_points_eV": 0.09}, "charge_before": 1, "captures": "electron", "zero_phonon_line_eV": 0.88, "relaxation_energy_eV": 0.09, "mean_phonon_energy_meV": null, "huang_rhys_factor": null, "classical_barrier_to_nonradiative_capture_eV": null, "emission_peak_if_radiative_eV": 0.79, "emission_width_at_300_K_eV": 0.16}}, "bader_charges": {"method": "Bader's partition of r²SCAN's density in our DFT code, on VASP's structures and spins, in units of e. They are usually much smaller than formal charges.", "by_the_cell's_charge": {"+2": {"guest": 1.56, "atom_that_it_replaces": 0.77, "nearest_neighbours": [{"element": "As", "count": 4, "mean_charge": -0.87, "in_the_perfect_crystal": -0.77}]}, "+1": {"guest": 1.45, "atom_that_it_replaces": 0.77, "nearest_neighbours": [{"element": "As", "count": 4, "mean_charge": -0.89, "in_the_perfect_crystal": -0.77}]}, "0": {"guest": 1.29, "atom_that_it_replaces": 0.77, "nearest_neighbours": [{"element": "As", "count": 4, "mean_charge": -0.89, "in_the_perfect_crystal": -0.77}]}}}, "second_code": {"method": "Our DFT code repeated the stable states in r²SCAN as single points on VASP's structures and spins, with its own PAW files and its own energies of the elements. It then searched each for a lower electronic state, with the spin free and the atoms held. The structures, the band edges, any change in a larger supercell and any hydrogen-like estimate are taken from the first calculation, so those aren't checked.", "levels_above_valence_band": {"(+2/+1)": {"VASP_eV": 0.24, "dft_eV": 0.24, "difference_as_percent_of_the_gap": -0.1}, "(+1/0)": {"VASP_eV": 0.6, "dft_eV": 0.6, "difference_as_percent_of_the_gap": 0.0}}, "formation_energy_from_the_elements_in_mid_gap": {"VASP_eV": 2.27, "dft_eV": 2.27, "difference_as_percent": -0.3}, "search_by_charge": {"+2": "It found no state more than 0.05 eV lower.", "+1": "It found no state more than 0.05 eV lower.", "0": "It found no state more than 0.05 eV lower."}}, "g0w0": {"method": "Our DFT code ran G₀W₀ from r²SCAN, without spin–orbit coupling, on the host's own cell, with a k-mesh of 2×2×2, and on the defect's closed shells, with the supercell's 64 sites and one k-point. A closed shell's quasiparticle gives the level with the atoms held, and our own code corrects that for the cell's size, taking its charge as a point. VASP's energy of the relaxation that follows is added where an electron leaves, and subtracted where one arrives. A level that takes several electrons at once is the mean of its steps. These levels weren't converged in the cell's size or checked against measurements, and a d or f level can depend strongly on the functional from which G₀W₀ starts.", "host's_gap_eV": 1.55, "levels": {"(+2/+1)": {"r²SCAN's_level_as_percent_of_HSE06's_gap": 16, "G₀W₀'s_level_above_its_valence_band_eV": 0.38, "as_percent_of_its_gap": 25, "steps": [{"from_charge": 2, "to_charge": 1, "G₀W₀'s_level_with_the_atoms_held_eV": 0.55, "r²SCAN's_relaxation_energy_eV": 0.11, "change_in_a_larger_supercell_eV": -0.05}]}}}}, "HSE06": {"method": {"name": "HSE06 supercell at one k-point, with the atoms relaxed from where r²SCAN left them after a search in PBEsol, and corrected for its size, with r²SCAN's changes of energy in a larger supercell of 128 atoms at four k-points", "program": "Our DFT code, after the semilocal runs in VASP 6.6.1, with our own scripts for the search, the relaxations and the size correction", "known_error": "As it's run here, against 33 measured levels of 4d and 5d metals on a site (21 in Si or Ge), this method was 0.12 eV off on average, or 10% of the gap (32% at worst), and mostly too high, where guessing mid-gap is 26% off. Any that it didn't find in the gap (6) count as at its edge. That passed our mark. The tests of the method as it's run here weren't blind: the calculation, and our rules for which values count, were refined after results on those cases had been seen, though nothing was fitted to them."}, "values": {"host_band_gap_eV": 1.48, "stable_charges": [2, 1, 0], "transition_levels": [{"charges": "+2/+1", "above_valence_band_eV": 0.17, "below_conduction_band_eV": 1.31}, {"charges": "+1/0", "above_valence_band_eV": 0.62, "below_conduction_band_eV": 0.86}], "capture_of_a_carrier": {"check_of_the_relaxation_energy": {"method": "r²SCAN in VASP, on its own structures, corrected for each cell's size", "in_the_first_supercell_at_one_k_point_eV": 0.09, "in_128_atoms_with_four_k_points_eV": 0.09}, "charge_before": 1, "captures": "electron", "zero_phonon_line_eV": 0.86, "relaxation_energy_eV": 0.09, "mean_phonon_energy_meV": null, "huang_rhys_factor": null, "classical_barrier_to_nonradiative_capture_eV": null, "emission_peak_if_radiative_eV": 0.77, "emission_width_at_300_K_eV": 0.16}}}, "DD-RSH-CAM": {"method": {"name": "DD-RSH-CAM supercell at one k-point, with the atoms relaxed from where r²SCAN left them after a search in PBEsol, and corrected for its size, with r²SCAN's changes of energy in a larger supercell of 128 atoms at four k-points", "program": "Our DFT code, after the semilocal runs in VASP 6.6.1, with our own scripts for the search, the relaxations and the size correction", "known_error": "As it's run here, against 31 measured levels of 4d and 5d metals on a site (21 in Si or Ge), this method was 0.17 eV off on average, or 13% of the gap (32% at worst), and mostly too high, where guessing mid-gap is 25% off. Any that it didn't find in the gap (6) count as at its edge. That passed our mark. It gave no value for 2 more. The tests of the method as it's run here weren't blind: the calculation, and our rules for which values count, were refined after results on those cases had been seen, though nothing was fitted to them."}, "values": {"host_band_gap_eV": 1.71, "stable_charges": [2, 1, 0], "transition_levels": [{"charges": "+2/+1", "above_valence_band_eV": 0.21, "below_conduction_band_eV": 1.5}, {"charges": "+1/0", "above_valence_band_eV": 0.64, "below_conduction_band_eV": 1.07}], "capture_of_a_carrier": {"check_of_the_relaxation_energy": {"method": "r²SCAN in VASP, on its own structures, corrected for each cell's size", "in_the_first_supercell_at_one_k_point_eV": 0.09, "in_128_atoms_with_four_k_points_eV": 0.09}, "charge_before": 1, "captures": "electron", "zero_phonon_line_eV": 1.07, "relaxation_energy_eV": 0.09, "mean_phonon_energy_meV": null, "huang_rhys_factor": null, "classical_barrier_to_nonradiative_capture_eV": null, "emission_peak_if_radiative_eV": 0.98, "emission_width_at_300_K_eV": 0.16}}}}, "formation_energy_from_the_elements_in_mid_gap": {"about": "The guest comes from its element at 0 K, and any atom that it replaces returns to its own, so no compound limits their chemical potentials. The Fermi level is in the middle of HSE06's gap, and each method has its own lowest charge there. The elements have r²SCAN's structures and magnetic orders in each method, but for weak moments and moves worth under 0.05 eV, and any change that r²SCAN found in a larger supercell is added in each. Unless it's noted otherwise, the r²SCAN and rev-vdW-DF2 values are VASP's, shifted by our DFT code's difference from it on single points in r²SCAN. The HSE06 value comes from the same code and supercells as its levels, with no dispersion forces. The rev-vdW-DF2 value comes from single points in VASP on r²SCAN's structures and spins, at each charge within 0.5 eV of the lowest in r²SCAN. HSE06's and rev-vdW-DF2's formation energies haven't been checked against measurements. The charge in mid-gap is 0 in r²SCAN, 0 in HSE06, +1 in rev-vdW-DF2. HSE06's value rests on elemental Ta, and a hybrid is poorly suited to a metal with partly filled d bands.", "r²SCAN": {"program": "VASP, shifted towards our DFT code", "charge": 0, "energy_eV": 2.27}, "HSE06": {"program": "our DFT code", "charge": 0, "energy_eV": 2.38, "by_charge_with_fermi_level_at_valence_band_top_eV": {"+2": 1.58, "+1": 1.75, "0": 2.38}}, "rev-vdW-DF2": {"program": "VASP, shifted towards our DFT code", "charge": 1, "energy_eV": 2.59}, "agreement": {"on_the_sign": "they agree", "spread_eV": 0.32, "spread_as_percent_of_the_mean_size": 13}}, "explaining_quantities": {"about": "These are for the first supercell, and the charges that came out stable, except those whose energy is only an estimate. Each functional relaxes from the last one's structure, and stops once it's predicted to gain under 8 meV more (16 in r²SCAN, after its first step), so distances may be a few hundredths of an Å off its own minimum, or still the last one's. One k-point can split bonds that should be equal, by as much as 6% for a soft centre in a narrow gap, and so a splitting of that size doesn't show a real distortion. A guest's move off its site may be false too. Orbitals are Kohn–Sham ones at the supercell's one k-point, which misses the band edges, and count from that functional's own valence-band top with no correction for the cell's charge, so they aren't transition levels. The nearest atoms needn't all be bonded.", "host_band_edges_on_r²SCAN's_structure_with_the_mean_potentials_aligned": {"r²SCAN": {"valence_band_top_eV": 0.0, "conduction_band_bottom_eV": 1.06}, "HSE06": {"valence_band_top_eV": -0.17, "conduction_band_bottom_eV": 1.31}}, "host_static_permittivity_in_r²SCAN_principal_values": [13.1, 13.1, 13.1], "r²SCAN": {"moments_and_shares": "within VASP's atomic spheres", "nearest_atoms_of_the_replaced_atom_Å": {"As": [2.45, 2.46, 2.46, 2.46]}, "by_charge": {"+2": {"no_atom_moved_in_this_functional": true, "nearest_atoms_Å": {"As": [2.46, 2.48, 2.48, 2.48]}, "guest_off_its_site_Å": 0.1, "largest_move_of_a_host_atom_Å": 0.1, "the_cell's_moment_μB": 0, "highest_filled_orbital": {"eV": -0.38, "percent_on_the_guest": 4}, "lowest_empty_orbital": {"eV": 0.6, "percent_on_the_guest": 62}}, "+1": {"nearest_atoms_Å": {"As": [2.51, 2.51, 2.51, 2.51]}, "guest_off_its_site_Å": 0.05, "largest_move_of_a_host_atom_Å": 0.09, "the_cell's_moment_μB": 1, "moment_on_the_guest_μB": 0.63, "highest_filled_orbital": {"percent_on_the_guest": 62}, "lowest_empty_orbital": {"eV": 0.66, "percent_on_the_guest": 64}}, "0": {"nearest_atoms_Å": {"As": [2.52, 2.52, 2.52, 2.54]}, "guest_off_its_site_Å": 0.03, "largest_move_of_a_host_atom_Å": 0.08, "the_cell's_moment_μB": 2, "moment_on_the_guest_μB": 1.15, "highest_filled_orbital": {"eV": 0.47, "percent_on_the_guest": 64}, "lowest_empty_orbital": {"eV": 1.47, "percent_on_the_guest": 20}}}}, "HSE06": {"moments_and_shares": "Hirshfeld's and Voronoi's, in our DFT code", "nearest_atoms_of_the_replaced_atom_Å": {"As": [2.45, 2.46, 2.46, 2.46]}, "by_charge": {"+2": {"nearest_atoms_Å": {"As": [2.48, 2.49, 2.49, 2.49]}, "guest_off_its_site_Å": 0.07, "largest_move_of_a_host_atom_Å": 0.08, "the_cell's_moment_μB": 0, "highest_filled_orbital": {"eV": -0.41, "percent_on_the_guest": 3}, "lowest_empty_orbital": {"eV": 0.97, "percent_on_the_guest": 49}}, "+1": {"nearest_atoms_Å": {"As": [2.5, 2.5, 2.5, 2.5]}, "guest_off_its_site_Å": 0.05, "largest_move_of_a_host_atom_Å": 0.07, "the_cell's_moment_μB": 1, "moment_on_the_guest_μB": 0.74, "highest_filled_orbital": {"eV": 0.14, "percent_on_the_guest": 45}, "lowest_empty_orbital": {"eV": 1.11, "percent_on_the_guest": 49}}, "0": {"nearest_atoms_Å": {"As": [2.51, 2.51, 2.51, 2.52]}, "guest_off_its_site_Å": 0.01, "largest_move_of_a_host_atom_Å": 0.06, "the_cell's_moment_μB": 2, "moment_on_the_guest_μB": 1.39, "highest_filled_orbital": {"eV": 0.41, "percent_on_the_guest": 50}, "lowest_empty_orbital": {"eV": 1.84, "percent_on_the_guest": 19}}}}, "DD-RSH-CAM": {"moments_and_shares": "Hirshfeld's and Voronoi's, in our DFT code", "nearest_atoms_of_the_replaced_atom_Å": {"As": [2.46, 2.46, 2.46, 2.46]}, "by_charge": {"+2": {"nearest_atoms_Å": {"As": [2.47, 2.48, 2.49, 2.49]}, "guest_off_its_site_Å": 0.08, "largest_move_of_a_host_atom_Å": 0.08, "the_cell's_moment_μB": 0, "highest_filled_orbital": {"eV": -0.41, "percent_on_the_guest": 3}, "lowest_empty_orbital": {"eV": 1.04, "percent_on_the_guest": 48}}, "+1": {"nearest_atoms_Å": {"As": [2.49, 2.49, 2.49, 2.49]}, "guest_off_its_site_Å": 0.06, "largest_move_of_a_host_atom_Å": 0.07, "the_cell's_moment_μB": 1, "moment_on_the_guest_μB": 0.74, "highest_filled_orbital": {"eV": 0.14, "percent_on_the_guest": 44}, "lowest_empty_orbital": {"eV": 1.15, "percent_on_the_guest": 48}}, "0": {"nearest_atoms_Å": {"As": [2.51, 2.51, 2.51, 2.51]}, "guest_off_its_site_Å": 0.01, "largest_move_of_a_host_atom_Å": 0.06, "the_cell's_moment_μB": 2, "moment_on_the_guest_μB": 1.39, "highest_filled_orbital": {"eV": 0.38, "percent_on_the_guest": 49}, "lowest_empty_orbital": {"eV": 1.93, "percent_on_the_guest": 22}}}}}, "structure": {"host": {"relaxed_in": "r²SCAN", "relaxed_by": "our DFT code", "cell": {"a": 11.34}, "sites": [["Ga", "4a", 0, 0, 0], ["Ga", "24g", 0.0002, 0.25, 0.25], ["Al", "4b", 0.5, 0.5, 0.5], ["As", "16e", 0.3751, 0.3751, 0.3751], ["As", "16e", 0.875, 0.875, 0.875]], "starting_structure": "an ordered model of a disordered alloy, made by putting other elements into a structure from the Materials Project or the Crystallography Open Database and relaxing it with the learned potential PET-OMat"}, "defect_in_r²SCAN": {"supercell_vectors_Å": [[0.0, 11.34, 0.0], [-11.34, 0.0, 0.0], [0.0, 0.0, 11.34]], "the_16_nearest_atoms_from_the_guest_by_charge_Å": {"+2": [["As", 1.42, 1.42, -1.41], ["As", -1.38, -1.38, -1.53], ["As", -1.37, 1.54, 1.38], ["As", 1.53, -1.37, 1.38], ["Ga", -2.81, -2.81, -0.03], ["Ga", -2.81, 0.04, 2.81], ["Ga", 0.03, -2.81, 2.81], ["Ga", -2.82, 0.12, -2.93], ["Ga", 0.12, -2.82, -2.93], ["Ga", 2.94, -2.82, -0.11], ["Ga", -2.82, 2.94, -0.11], ["Ga", 0.12, 2.94, 2.82], ["Ga", 2.94, 0.12, 2.82], ["Ga", 0.03, 2.92, -2.92], ["Ga", 2.92, 0.03, -2.92], ["Ga", 2.93, 2.93, -0.02]], "+1": [["As", -1.42, 1.52, 1.41], ["As", -1.44, -1.44, -1.46], ["As", 1.51, -1.42, 1.42], ["As", 1.47, 1.47, -1.41], ["Ga", -2.82, 0.02, 2.83], ["Ga", 0.02, -2.83, 2.84], ["Ga", -2.85, -2.85, 0.0], ["Ga", 0.07, -2.83, -2.88], ["Ga", -2.83, 0.07, -2.88], ["Ga", 2.9, -2.84, -0.05], ["Ga", 2.9, 0.07, 2.84], ["Ga", 0.07, 2.9, 2.84], ["Ga", -2.84, 2.91, -0.06], ["Ga", 2.89, 0.02, -2.88], ["Ga", 0.02, 2.89, -2.88], ["Ga", 2.9, 2.9, 0.01]], "0": [["As", -1.45, -1.45, -1.48], ["As", -1.44, 1.48, 1.45], ["As", 1.48, -1.44, 1.45], ["As", 1.47, 1.47, -1.46], ["Ga", -2.84, 0.01, 2.84], ["Ga", 0.01, -2.84, 2.84], ["Ga", -2.84, -2.84, -0.01], ["Ga", -2.84, 0.03, -2.87], ["Ga", 0.03, -2.84, -2.87], ["Ga", -2.84, 2.87, -0.03], ["Ga", 2.87, -2.84, -0.03], ["Ga", 0.03, 2.87, 2.84], ["Ga", 2.87, 0.03, 2.84], ["Ga", 2.87, 0.02, -2.87], ["Ga", 0.02, 2.87, -2.87], ["Ga", 2.87, 2.87, -0.01]]}}}, "notes": {"on all the methods": ["Charges from +2 to −2 were calculated, in a supercell of 64 atoms whose images lie 11.3 Å apart. There, at one mean-value k-point, away from Γ, VASP relaxed 63 defect structures with PBEsol, and then, with r²SCAN, the best at each charge that the defect held. A relaxation stops, often at its first step in the second functional, once it is predicted to gain under 4 meV more in the first or 8 meV in the second (16 after its first step), and that gain is counted. One that runs out of steps may have up to 50 meV left. The size correction (after Kumagai and Oba) uses a static permittivity of 13.1. Of the structures in PBEsol, 12 began from random distortions on the reported site, at charges of +2, +1 and 0. Where PBEsol left other forms near the best there, the lowest few were relaxed in r²SCAN too. That stage found no clearly lower state that is counted. Each of two sites of Ga had its own search through the charges. The numbers here are for the site Ga1, on which the defect costs least in r²SCAN, to within 0.05 eV, at a charge of 0.", "The levels on the other site are only for information, and are from r²SCAN's energies in the first supercell, counted from HSE06's valence-band top. On Ga2 it costs as much in mid-gap, and has (+2/+1) at 0.27 eV; (+1/0) at 0.62 eV.", "Only the nearest neighbours are listed, so longer bonds may be left out.", "An element's sites are numbered in the order in which the structure lists them.", "Every value leaves out spin–orbit coupling, which in r²SCAN narrows the host's gap by 0.10 eV (10%). It is strong in the 5d shell of Ta, so any level or spin that involves that shell is less sure.", "The host was relaxed with its symmetry kept. On a coarser k-mesh that both codes took, VASP's gap with the supercell's PAW files differs from our DFT code's in HSE06 by −0.015 eV (−1.0%), and in DD-RSH-CAM by −0.066 eV (−3.8%). The conduction-band bottom is set by our DFT code's gap, so depths below it from VASP's cells would change by as much against VASP's own.", "DD-RSH-CAM's share of exact exchange comes from the electronic permittivity in r²SCAN, and wasn't made self-consistent. Fitted to the screening in the random-phase approximation on r²SCAN's bands, its inverse range is 1.20 Å⁻¹.", "The search can still miss a lower structure. In 91 settled defects of a random sample, twelve further random starting structures at each charge that they held lowered the least energy at some Fermi level by over 0.1 eV in 11, in r²SCAN's first supercell. The median of those falls was 0.4 eV (17% of the gap), and the largest 1.9 eV. Counting unstable charges too, 27 of 424 states fell by over 0.1 eV. This record's values include no such further random structures.", "To scale any error here, 0.1 eV is 6.7% of this crystal's gap in HSE06. The tests and other runs of ours that the methods' notes cite mostly used earlier builds of the programs."], "on r²SCAN": ["Aligned by the mean electrostatic potential, HSE06's valence-band top lies 0.17 eV below r²SCAN's, and its conduction-band bottom 0.25 eV above r²SCAN's, whose gap is 1.06 eV with the supercell's settings. Unless it is said below, a deep level stays put while those edges move, so its depth changes by that edge's shift.", "With r²SCAN, VASP also relaxed the states that are stable or nearly so in a larger supercell, of 128 atoms whose images lie 16.0 Å apart, and corrected them likewise. That changed their energies by +0.08 eV at +2, +0.03 eV at +1 and +0.02 eV at 0. In that cell they and the perfect crystal were last relaxed with four k-points in place of one, which by itself changed their energies by up to 0.03 eV. The results include those changes, while the structures and the relaxation that follows a capture are the first cell's. Any other charge takes the change of the nearest one that was repeated. Counting from the valence-band top, the first cell alone gave (+2/+1) at 0.29 eV; (+1/0) at 0.61 eV.", "No negative state was found to be stable in the gap (though the crossing (0/−2) lies only 0.50 eV inside the conduction band).", "At a charge of +2, it has 4 As at 2.47 Å, where Ga had 4 As at 2.46 Å. At a charge of +1, with one unpaired electron and 76% of the atoms' spin on one Ta, it has 4 As at 2.51 Å, where Ga had 4 As at 2.46 Å. At a charge of 0, with two unpaired electrons and 75% of the atoms' spin on one Ta, it has 4 As at 2.53 Å, where Ga had 4 As at 2.46 Å.", "These energies put the crystal 2 meV per atom above its competing phases of other formulas, which is within the functional's error, so it is taken as level with them, which narrows the chemical potentials' range or fixes them.", "At a charge of +1 the defect can capture an electron from the conduction-band bottom, which frees 0.88 eV. The atoms then move, by 1.2 amu^½ Å in mass-weighted distance, and give 0.09 eV to phonons, so the emission peaks at 0.79 eV. Of that relaxation, 0.02 eV is the correction for the cell's size, mostly for the ions' polarisation beyond it. The motion and its forces are only those within the cell. They relax too little within the cell for the phonons' energy to be told from noise, but by a classical estimate the band is 0.16 eV wide at half its height at 300 K. As it came, that energy is 24 meV, for a Huang–Rhys factor of 3.8, which is only for information. The two states' parabolas cross 1.7 eV up, which is the classical barrier to capture without light. Any error in HSE06's gap passes into these energies. This isn't the light of a transition within Ta's own d or f shells, which wasn't calculated. With so little relaxation the barrier can't be told from noise either. In our tests of an earlier version of this method in GaN, emission peaks were 0.15 to 0.9 eV too low, or 4 to 26% of its gap.", "Where Ta has a partly filled d or f shell, its levels are less sure, since r²SCAN misplaces such a shell. That near the valence-band top, and at so high a charge, (+2/+1) may not lie in the gap at all, given the error of the correction for the cell's size.", "The chemical potentials rest on energies at 0 K in r²SCAN, by our DFT code, of the elements, the host and any competing phases, each relaxed within its symmetry and searched for lower magnetic states in small cells. Those phases were picked from lists of known and predicted crystals by earlier calculations and learned potentials' estimates, so one may have been missed. Unmeasured cells that seem to be only the host with a little of the guest weren't counted.", "The formation energy depends only on the difference between the two chemical potentials, and other pairs may give the same."], "on HSE06": ["Our DFT code then relaxed the perfect cell and four of the defect's structures in HSE06, on the same lattice. The perfect cell's atoms hardly moved. The valence-band top and the gap of 1.48 eV are HSE06's by our DFT code for the crystal's own cell, whose atoms were relaxed likewise, but on a k-mesh and with its symmetry kept. That hardly changed the gap.", "At each structure's end our DFT code searched for a lower electronic state, with the net spin free. The atoms were held in that search, so it can miss a state that is lower only once they have moved. At a charge of −2 that search didn't finish.", "With r²SCAN, VASP also relaxed the states that are stable or nearly so in a larger supercell, of 128 atoms whose images lie 16.0 Å apart, and corrected them likewise. That changed their energies by +0.08 eV at +2, +0.03 eV at +1 and +0.02 eV at 0. In that cell they and the perfect crystal were last relaxed with four k-points in place of one, which by itself changed their energies by up to 0.03 eV. HSE06 wasn't run in that cell, and its energies at those charges are given the same changes. Any other charge takes the change of the nearest one that was repeated.", "As the Fermi level rises through the gap, the defect's charge goes from +2 to +1, then 0. (+2/+1) lies 0.17 eV above the valence-band top and 1.31 eV below the conduction-band bottom. (+1/0) lies 0.62 eV above the valence-band top and 0.86 eV below the conduction-band bottom. No negative state was found to be stable in the gap.", "Counting from the valence-band top, the study from r²SCAN's energies, in the same gap, has (+2/+1) at 0.24 eV; (+1/0) at 0.60 eV.", "At a charge of +2, it has 4 As at 2.49 Å, where Ga had 4 As at 2.46 Å. At a charge of +1, with one unpaired electron and 73% of the atoms' spin on one Ta, it has 4 As at 2.50 Å, where Ga had 4 As at 2.46 Å. At a charge of 0, with two unpaired electrons and 69% of the atoms' spin on one Ta, it has 4 As at 2.51 Å, where Ga had 4 As at 2.46 Å.", "The defect's own relaxation in HSE06 gained 0.01 eV at +2, 0.01 eV at +1, 0.00 eV at 0 and 0.02 eV at −2.", "At a charge of +1 the defect can capture an electron from the conduction-band bottom, which frees 0.86 eV. The atoms then move, by 1.4 amu^½ Å in mass-weighted distance, and give 0.09 eV to phonons, so the emission peaks at 0.77 eV. Of that relaxation, 0.02 eV is the correction for the cell's size, mostly for the ions' polarisation beyond it. The motion and its forces are only those within the cell. They relax too little within the cell for the phonons' energy to be told from noise, but by a classical estimate the band is 0.16 eV wide at half its height at 300 K. As it came, that energy is 27 meV, for a Huang–Rhys factor of 3.4, which is only for information. The two states' parabolas cross 1.6 eV up, which is the classical barrier to capture without light. Any error in HSE06's gap passes into these energies. This isn't the light of a transition within Ta's own d or f shells, which wasn't calculated. With so little relaxation the barrier can't be told from noise either. This hybrid's light, as it's calculated here, wasn't checked against measurement.", "Where Ta has a partly filled d or f shell, its levels are less sure, since its starting structures and spins come from semilocal functionals, and a hybrid too can misplace such a shell. That near the valence-band top, and at so high a charge, (+2/+1) may not lie in the gap at all, given the error of the correction for the cell's size."], "on DD-RSH-CAM": ["Our DFT code then relaxed the perfect cell and four of the defect's structures in DD-RSH-CAM, on the same lattice. The perfect cell's atoms moved by up to 0.01 Å, which gained 0.00 eV, and the defect's structures were given the same moves beforehand. The valence-band top and the gap of 1.71 eV are DD-RSH-CAM's by our DFT code for the crystal's own cell, whose atoms were relaxed likewise, but on a k-mesh and with its symmetry kept. That hardly changed the gap. DD-RSH-CAM's share of exact exchange falls from 100% at short range to 9% at long range, which is the inverse of the crystal's electronic permittivity, and is half way between at 0.4 Å.", "At each structure's end our DFT code searched for a lower electronic state, with the net spin free. The atoms were held in that search, so it can miss a state that is lower only once they have moved. At a charge of −2 the state that counts is that search's, with two unpaired electrons, and lies 0.13 eV below the state with no net spin from which the search began, which is part of its gain on relaxing.", "With r²SCAN, VASP also relaxed the states that are stable or nearly so in a larger supercell, of 128 atoms whose images lie 16.0 Å apart, and corrected them likewise. That changed their energies by +0.08 eV at +2, +0.03 eV at +1 and +0.02 eV at 0. In that cell they and the perfect crystal were last relaxed with four k-points in place of one, which by itself changed their energies by up to 0.03 eV. DD-RSH-CAM wasn't run in that cell, and its energies at those charges are given the same changes. Any other charge takes the change of the nearest one that was repeated.", "As the Fermi level rises through the gap, the defect's charge goes from +2 to +1, then 0. (+2/+1) lies 0.21 eV above the valence-band top and 1.50 eV below the conduction-band bottom. (+1/0) lies 0.64 eV above the valence-band top and 1.07 eV below the conduction-band bottom. No negative state was found to be stable in the gap (though the crossing (0/−2) lies only 0.31 eV inside the conduction band).", "Counting from the valence-band top, the study from r²SCAN's energies, in HSE06's gap of 1.5 eV, has (+2/+1) at 0.24 eV; (+1/0) at 0.60 eV. That puts (+2/+1) 1.24 eV and (+1/0) 0.88 eV below HSE06's conduction-band bottom.", "At a charge of +2, it has 4 As at 2.48 Å, where Ga had 4 As at 2.46 Å. At a charge of +1, with one unpaired electron and 74% of the atoms' spin on one Ta, it has 4 As at 2.49 Å, where Ga had 4 As at 2.46 Å. At a charge of 0, with two unpaired electrons and 69% of the atoms' spin on one Ta, it has 4 As at 2.51 Å, where Ga had 4 As at 2.46 Å.", "The defect's own relaxation in DD-RSH-CAM gained 0.00 eV at +2, 0.01 eV at +1, 0.01 eV at 0 and 0.15 eV at −2.", "At a charge of +1 the defect can capture an electron from the conduction-band bottom, which frees 1.07 eV. The atoms then move, by 1.4 amu^½ Å in mass-weighted distance, and give 0.09 eV to phonons, so the emission peaks at 0.98 eV. Of that relaxation, 0.02 eV is the correction for the cell's size, mostly for the ions' polarisation beyond it. The motion and its forces are only those within the cell. They relax too little within the cell for the phonons' energy to be told from noise, but by a classical estimate the band is 0.16 eV wide at half its height at 300 K. As it came, that energy is 28 meV, for a Huang–Rhys factor of 3.4, which is only for information. The two states' parabolas cross 2.5 eV up, which is the classical barrier to capture without light. Any error in DD-RSH-CAM's gap passes into these energies. This isn't the light of a transition within Ta's own d or f shells, which wasn't calculated. With so little relaxation the barrier can't be told from noise either. This hybrid's light, as it's calculated here, wasn't checked against measurement.", "Where Ta has a partly filled d or f shell, its levels are less sure, since its starting structures and spins come from semilocal functionals, and a hybrid too can misplace such a shell. That near the valence-band top, and at so high a charge, (+2/+1) may not lie in the gap at all, given the error of the correction for the cell's size."]}, "run_times": ["HSE06 single point, with a search for lower states, in our DFT code, 2 runs (64 atoms): 180 to 949 s each on 8 vCPUs (AMD EPYC, Intel Xeon).", "HSE06 relaxation, with a search for lower states, in our DFT code, 5 runs (64 atoms): 117 to 4,669 s each on 8 vCPUs (AMD EPYC, Intel Xeon).", "HSE06 band edges of the host in our DFT code, 2 runs (16 atoms): 17 to 40 s each on 16 vCPUs (AMD EPYC, Intel Xeon).", "HSE06 relaxation of the host's own cell in our DFT code (16 atoms): 37 s on 16 vCPUs (Intel Xeon).", "DD-RSH-CAM single point, with a search for lower states, in our DFT code, 2 runs (64 atoms): 259 to 1,105 s each on 8 vCPUs (AMD EPYC, Intel Xeon).", "DD-RSH-CAM relaxation, with a search for lower states, in our DFT code, 5 runs (64 atoms): 169 to 2,740 s each on 8 vCPUs (AMD EPYC).", "DD-RSH-CAM band edges of the host in our DFT code (16 atoms): 20 s on 16 vCPUs (AMD EPYC).", "DD-RSH-CAM relaxation of the host's own cell in our DFT code (16 atoms): 61 s on 8 vCPUs (AMD EPYC).", "DD-RSH-CAM band edges of the host in our DFT code (16 atoms): 48 s on 8 vCPUs (AMD EPYC).", "HSE06 single point of a reference in our DFT code, 2 runs (1 to 4 atoms): 13 to 23 s each on 8 vCPUs (AMD EPYC).", "r²SCAN single point, with a search for lower states, in our DFT code, 4 runs (64 atoms): 52 to 278 s each on 8 vCPUs (AMD EPYC, Intel Xeon).", "r²SCAN single point of a reference in our DFT code, 2 runs (1 to 4 atoms): 4 s each on 8 vCPUs (AMD EPYC).", "G₀W₀ of the host in our DFT code (16 atoms): 36 s on 16 vCPUs (Intel Xeon).", "G₀W₀ of a doped supercell in our DFT code (64 atoms): 69 s on 16 vCPUs (AMD EPYC)."]}